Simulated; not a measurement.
{"formula": "LiTaO3", "space_group": "R-3", "property": "phonon spectrum", "method": {"name": "harmonic phonons by finite displacements in r²SCAN", "program": "The DFT code for the forces and phonopy 4.13 for the interpolation, with our own scripts for the force constants and sums", "known_error": "In our tests of r²SCAN on insulators without moments, the highest optical frequency at Γ, without any longitudinal shift, was typically 1.3% from the measured one (91 crystals) and the entropy at 298 K 1.2% (62), with nine in ten within about 6 and 4%, but one soft polar mode was 30% too low."}, "notes": ["The force constants are from frozen waves at 4 distinct wavevectors, on a superlattice that is at least 10 Å across.", "The LO–TO splitting is from Born charges and ε∞ found by perturbation theory with r²SCAN.", "The optical frequencies at Γ are without the shift of the longitudinal modes.", "The sums over the modes are given whether or not the crystal survives to each temperature, and leave out anharmonicity and thermal expansion.", "An instability between the calculated wavevectors could be missed, as could a weak one to a uniform strain.", "The Debye temperature is that of a Debye spectrum with the same mean frequency, and can lie far from the usual one, which rests on the sound waves.", "Wavevectors q are in the reciprocal axes of the conventional cell.", "The values leave out spin–orbit coupling.", "The remaining notes are on the crystal's structure and ground state.", "In a wide-gap oxide of Ti, V, Nb, Ta, Mo or W, the gap in r²SCAN is typically 0 to 15% below the measured edge of absorption, by our tests."], "caution": "Some of these results are doubtful; see the notes after them.", "values": {"has_imaginary_modes": false, "highest_frequency_cm-1": 809, "optical_frequencies_at_gamma_cm-1": [120, 195, 195, 197, 197, 242, 242, 244, 254, 263, 263, 278, 278, 300, 342, 422, 422, 497, 504, 504, 505, 580, 580, 672, 672, 733, 793], "highest_longitudinal_frequency_at_gamma_cm-1": 803, "frequencies_at_zone_boundary_cm-1": {"q = (0, 0, 3/2)": [39, 39, 99, 106, 170, 170, 207, 207, 228, 241, 241, 275, 275, 294, 294, 300, 302, 387, 387, 412, 514, 514, 517, 611, 611, 619, 652, 652, 728, 809], "q = (0, 1/2, 1)": [55, 94, 101, 146, 170, 188, 196, 207, 208, 214, 237, 254, 265, 287, 290, 300, 319, 366, 391, 446, 478, 505, 514, 550, 620, 667, 668, 699, 775, 785], "q = (1/2, 0, 1/2)": [62, 77, 95, 130, 168, 180, 196, 219, 222, 241, 243, 256, 262, 263, 294, 302, 316, 382, 408, 470, 478, 497, 500, 516, 612, 653, 695, 707, 772, 796]}, "dispersion_cm-1": {"(ζ, 0, 0)": {"ζ = 0": [0, 0, 0, 120, 195, 197, 197, 209, 242, 242, 244, 254, 263, 278, 278, 300, 342, 373, 422, 480, 497, 504, 504, 505, 580, 672, 672, 733, 788, 793], "ζ = 3/4*": [48, 85, 98, 106, 175, 185, 190, 214, 220, 239, 242, 263, 267, 289, 297, 298, 306, 391, 397, 433, 491, 499, 514, 562, 612, 646, 675, 701, 736, 803], "ζ = 3/2": [55, 94, 101, 146, 170, 188, 196, 207, 208, 214, 237, 254, 265, 287, 290, 300, 319, 366, 391, 446, 478, 505, 514, 550, 620, 667, 668, 699, 775, 785]}, "(ζ, ζ, 0)": {"ζ = 0": [0, 0, 0, 120, 195, 197, 197, 209, 242, 242, 244, 254, 263, 278, 278, 300, 342, 373, 422, 480, 497, 504, 504, 505, 580, 672, 672, 733, 788, 793], "ζ = 1/3*": [79, 86, 100, 146, 149, 177, 200, 212, 221, 231, 241, 263, 267, 282, 292, 308, 320, 370, 382, 455, 480, 490, 495, 542, 615, 663, 684, 699, 784, 787], "ζ = 1/2": [55, 94, 101, 146, 170, 188, 196, 207, 208, 214, 237, 254, 265, 287, 290, 300, 319, 366, 391, 446, 478, 505, 514, 550, 620, 667, 668, 699, 775, 785]}, "(0, 0, ζ)": {"ζ = 0": [0, 0, 0, 120, 195, 195, 197, 197, 242, 242, 244, 263, 263, 278, 278, 278, 342, 411, 422, 422, 497, 504, 504, 580, 580, 630, 672, 672, 733, 803], "ζ = 3/4*": [28, 28, 70, 114, 179, 179, 204, 204, 234, 244, 244, 266, 266, 286, 288, 288, 326, 404, 404, 411, 508, 510, 510, 594, 594, 625, 664, 664, 730, 806], "ζ = 3/2": [39, 39, 99, 106, 170, 170, 207, 207, 228, 241, 241, 275, 275, 294, 294, 300, 302, 387, 387, 412, 514, 514, 517, 611, 611, 619, 652, 652, 728, 809]}}, "density_of_states": {"bin_width_cm-1": 50, "percent_of_modes": [2, 6, 6, 9, 15, 15, 5, 6, 3, 8, 6, 2, 3, 8, 3, 5, 1]}, "mean_frequency_cm-1": 366, "mean_frequency_by_element_cm-1": {"Li": 260, "Ta": 179, "O": 464}, "debye_temperature_of_the_mean_frequency_K": 703, "widest_gap_cm-1": 20, "branch_groups": [{"branches": 17, "range_cm-1": [0, 342], "kinetic_energy_percent": {"O": 35, "Li": 32, "Ta": 32}}, {"branches": 13, "range_cm-1": [362, 809], "kinetic_energy_percent": {"O": 92}}], "zero_point_energy_meV_per_atom": 68.1, "vibrational_free_energy_meV_per_atom": {"50 K": 68, "100 K": 66, "200 K": 57, "298 K": 41, "600 K": -45, "1000 K": -214}, "vibrational_entropy_J_per_K_mol_atoms": {"50 K": 1.4, "100 K": 4.8, "200 K": 12.6, "298 K": 19.3, "600 K": 34.2, "1000 K": 46.3}, "isochoric_heat_capacity_J_per_K_mol_atoms": {"50 K": 2.7, "100 K": 7.6, "200 K": 14.9, "298 K": 18.9, "600 K": 23.0, "1000 K": 24.2}, "isochoric_specific_heat_at_298_K_J_per_g_K": 0.4, "mean_on_site_force_constant_N_per_m": {"Li": 31, "Ta": 585, "O": 239}, "rms_displacement_along_one_axis_at_298_K_Å": null, "rms_displacement_along_one_axis_at_0_K_Å": null, "rms_displacement_by_axis_at_298_K_Å": null}, "measured": ["Measured on LiTaO3 (R3c): Debye temperature 452 K (diffraction, tantalum-rich crystal, X-ray Debye-Waller factor).", "Measured on LiTaO3 (R3c): heat capacity 100 J/(mol K) (298 K).", "Measured on LiTaO3 (R3c): heat capacity 99 J/(mol K).", "Measured on LiTaO3 (R3c): heat capacity 102 J/(mol K), or 20.3 J/(K·mol of atoms) (single crystal).", "Measured on LiTaO3 (hexagonal, R3c): standard entropy 90 J/(mol K) (298 K)."], "structure": {"cell": {"a": 5.213, "c": 14.243}, "sites": [["Li", "6c", 0, 0, 0.1414], ["Ta", "6c", 0, 0, 0.3522], ["O", "18f", 0.0162, 0.3794, 0.9226]], "relaxed_in": "r²SCAN", "starting_structure": "a calculated one from the Open Quantum Materials Database"}, "ground_state": {"method": "r²SCAN", "program": "dft", "energy_above_hull_meV_per_atom": 53, "magnetic_order": "none"}, "notes_on_the_results": {"notes": ["No mode is imaginary at the wavevectors that were calculated. Between them the interpolation dips to 3i cm⁻¹ in a few modes, which is probably its own error.", "The zone's boundary is listed only where a wave doubles the cell. The softest mode there has 81% of its kinetic energy on Ta and 18% on O, and moves the atoms mostly perpendicular to c.", "The displacements are unsettled and may be far off, and the sums at 50 to 200 K are less sure than the rest, since they rest on the longest waves, which the interpolation makes too soft.", "The dispersion's lines are in the reciprocal axes of the conventional cell, and run from Γ up to the wave that doubles the primitive cell. A point with * is interpolated, which is least sure for the lowest branches, and can make a real mode imaginary. At ζ = 0 the longitudinal modes have their shift for that direction. Here the interpolation may well make the lowest modes too soft.", "The remaining notes are on the crystal's structure and ground state.", "The crystal lies 53 meV per atom above another structure of this formula, a measured one (COD 2101846) in space group R3c."]}, "run_times": {"this_property": ["r²SCAN single point, 48 runs: from 9 s (10 atoms, 128 k-points) to 39 s (20 atoms, 64 k-points) on 4 vCPUs (Intel Xeon), summing to 23 min.", "r²SCAN DFPT permittivity and Born charges with their ground state (10 atoms, 98 k-points, further k-points of its own for the field's response): 8 s on 16 vCPUs (Intel Xeon).", "phonopy, phonon spectrum and thermal properties from given force constants (10 atoms): 5 s on 4 vCPUs (AMD EPYC).", "phonopy, phonon density of states from given force constants (10 atoms): 3 s on 4 vCPUs (AMD EPYC).", "phonopy, phonon dispersion from given force constants (10 atoms): 1 s on 4 vCPUs (AMD EPYC).", "Together these used 94 vCPU-minutes."]}}